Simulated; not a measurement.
{"formula": "NaBS2O8", "space_group": "P2/c", "property": "Bader charges", "method": {"name": "r²SCAN, with Bader's analysis of the density", "program": "our DFT code", "known_error": "In our tests on over 100 crystals, our DFT code's and VASP's mean charges of an element differed by 0.01 e in the median, and by about 0.3 e at most, in perchlorates, where our DFT code's match a calculation with all the electrons."}, "notes": ["Sites are numbered by element in the order of the structure's list, and are given only where an element's atoms differ by 0.05 e or more.", "A Bader charge is not an oxidation state: in a salt it's usually smaller, and in an alloy it also counts how the atoms share the space.", "Our own script averages the atoms' charges, and gives any maximum of the density on a bond between two like atoms of a non-metal or metalloid to those atoms.", "The remaining notes are on the crystal's structure and ground state.", "The gap in r²SCAN is typically 20 to 30% too narrow, by our tests."], "values": {"mean_charges_e": {"Na": 0.92, "B": 2.46, "S": 4.08, "O": -1.44}, "charges_of_unlike_sites_e": {"O1": -1.41, "O2": -1.48, "O3": -1.47, "O4": -1.41}, "mean_basin_volumes_Å3": {"Na": 9.1, "B": 1.1, "S": 3.5, "O": 16.1}}, "structure": {"cell": {"a": 5.513, "b": 7.535, "c": 7.77, "beta": 108.78}, "sites": [["Na", "2e", 0, 0.066, 0.25], ["B", "2f", 0.5, 0.5457, 0.25], ["S", "4g", 0.3685, 0.2746, 0.0051], ["O", "4g", 0.1628, 0.1535, 0.9927], ["O", "4g", 0.3224, 0.4422, 0.1038], ["O", "4g", 0.3257, 0.3406, 0.8111], ["O", "4g", 0.3747, 0.2121, 0.4131]], "relaxed_in": "r²SCAN", "starting_structure": "a calculated one from the Materials Project"}, "ground_state": {"method": "r²SCAN", "program": "our DFT code", "energy_above_hull_meV_per_atom": 0, "magnetic_order": "none"}, "notes_on_the_results": {"notes": ["The basins leave out 5% of the cell, where the density is under 0.001 electrons per bohr³."]}, "run_times": {"this_property": ["Our DFT code, r²SCAN single point with Bader charges (24 atoms, 150 k-points): 21 s on 16 vCPUs (AMD EPYC)."]}}